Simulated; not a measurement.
{"formula": "KAc(SO4)2", "space_group": "P-1", "property": "refractive index and optical absorption", "method": {"name": "r²SCAN by independent particles, moved to HSE06's gap, without excitons, local fields, phonons or spin–orbit coupling", "program": "dft", "known_error": "In our tests on 54 crystals with direct gaps over 1.2 eV, it missed the refractive index measured below the gap by 3% on average, while Abbe numbers were about a quarter too high, and absorption near the edge was often only half the measured."}, "notes": ["The onsets share the error of HSE06's gap. In our tests on 19 crystals other than halides to which it gave over 6 eV, HSE06 missed the measured gap, mostly an edge of absorption, by 0.65 eV on average, and was usually too narrow.", "The remaining notes are on the crystal's structure and ground state.", "The gap in r²SCAN is typically 20 to 30% too narrow, by our tests."], "values": {"refractive_index_at_long_wavelengths": 1.66, "electronic_permittivity": 2.74, "refractive_index_at_589_nm": 1.67, "refractive_index_at_589_nm_by_polarisation": {"at 20° from b": 1.65, "at 12° from a": 1.67, "at 26° from c": 1.68}, "birefringence_at_long_wavelengths": 0.025, "birefringence_at_589_nm": 0.027, "abbe_number": 80, "onset_of_direct_absorption_at_1_per_μm_eV": 8.34, "onset_above_band_gap_eV": 0.46, "onset_of_direct_absorption_at_10_per_μm_eV": 8.58, "direct_absorption_at_589_nm_per_μm": 0, "efficiency_of_an_ideal_solar_cell_0.5_μm_thick_by_direct_absorption_percent": 0.0}, "structure": {"cell": {"a": 5.453, "b": 7.109, "c": 8.637, "alpha": 87.51, "beta": 88.43, "gamma": 90.16}, "sites": [["K", "2i", 0.2516, 0.1556, 0.3183], ["Ac", "2i", 0.2022, 0.3266, 0.8037], ["S", "2i", 0.2622, 0.6804, 0.4322], ["S", "2i", 0.2654, 0.8098, 0.9486], ["O", "2i", 0.0428, 0.8039, 0.4236], ["O", "2i", 0.0779, 0.6635, 0.9142], ["O", "2i", 0.1864, 0.8888, 0.0967], ["O", "2i", 0.2479, 0.5493, 0.3029], ["O", "2i", 0.2636, 0.5802, 0.5846], ["O", "2i", 0.2814, 0.9548, 0.8223], ["O", "2i", 0.488, 0.7955, 0.4094], ["O", "2i", 0.4936, 0.285, 0.0373]], "relaxed_in": "r²SCAN", "starting_structure": "a guess, made by putting other elements into another crystal's structure, and relaxing or resizing it with learned potentials"}, "ground_state": {"method": "r²SCAN", "program": "dft", "energy_above_hull_meV_per_atom": 0, "magnetic_order": "none"}, "notes_on_the_results": {"notes": ["Every transition is moved up by 1.11 eV, which makes the least direct gap 7.90 eV, as in HSE06. That is also its band gap, to within 0.02 eV.", "The transition across r²SCAN's least direct gap, at Γ, is forbidden or nearly so: its Kane energy 2|p|²/m is under 0.01 eV. The first transition at that point whose mean Kane energy is 1 eV or more lies 1.04 eV higher.", "Direct absorption that is under 1 per μm, but can still matter in a thick piece, begins at the least direct gap of 7.90 eV.", "Some polarisation reaches 1 per μm at 8.28 eV, and at 8.51 eV all of them do, a spread of 0.23 eV. The first polarisation lies at 49° from a and the last at 29° from b, 85° apart.", "Up to 15 eV, the mean ε₂, smoothed by 0.1 eV, has a peak of 4.2 at 11.7 eV."]}, "run_times": {"this_property": ["HSE06 single point with band energies (24 atoms, 18 k-points, bands at 7 k-points): 31 s on 32 vCPUs (Intel Xeon).", "r²SCAN single point with independent-particle optics, 2 runs (24 atoms, 48 k-points): 32 s (1 k-point for the optics, 78 empty bands) and 7.2 min (106 empty bands, k·p interpolation between the k-points) on 16 vCPUs (Intel Xeon).", "Together these used 2.3 vCPU-hours."]}}